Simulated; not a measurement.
{"material": "GaN with Zn on 12.5% of the cation sites and Si on 12.5% of the cation sites, stress-free", "series": ["GaN with 6 X on cation sites and 6 Si on cation sites, in a cell of 48 formula units, stress-free: the element X changes", "GaN with 6 Zn on cation sites and 6 X on cation sites, in a cell of 48 formula units, stress-free: the element X changes", "GaN with n Zn on cation sites and n Si on cation sites, in a cell of 48 formula units, stress-free: the number n changes"], "method": "Plane-wave PAW DFT in our DFT code, with static nuclei, in a neutral periodic cell of 48 formula units, Ga36Zn6Si6N48. Structures were searched with the learned potential PET-MAD, which also proposed the steps, and relaxed on r²SCAN+rVV10's forces at the k-point (¼, ¼, ¼). Values in r²SCAN, PBEsol and LDA are each relaxed again in that functional, on its own lattice, and HSE06's are single points on the r²SCAN+rVV10 structures. Energies, gaps and charges are taken on four k-points that include Γ, after a search for lower electronic states, which also tries spin in the main method, and in the others if the gap is narrow. A gap is between the last filled and the first empty level there, a defect's included. The smooth cutoff is centred at 570 eV, or 510 eV in HSE06. The cell's size and c/a are free, and it keeps its hexagonal shape. The cations are in one fixed quasi-random arrangement. Coordinations are Hoppe's effective ones, with their weighted bond lengths. The dopants' and vacancies' sites aren't searched again in the reversed state, so it can differ in energy. Uniform reversal is a climbing elastic band on which the columns of atoms along c are held in step. The atoms are otherwise free. A barrier is its top over the starting state. That top wasn't tested for a second unstable direction, so a lower way may lie beside it. The polarisation is half the charge that a reversal moves along c, by Berry phases. Those phases, and the images' and the reversed state's energies, are at (¼, ¼, ¼). The steepest slope is the field along c at which the band's own path would run downhill throughout. Nothing is relaxed in a field, so it only estimates the intrinsic coercive field. Real films switch by nuclei and moving walls, at lower fields. The free path holds no atoms, and its barrier depends on the cell's size. It was searched with PET-MAD, on which its way between the saddles rests. The other methods have only the saddle that is highest in the main one.", "known_errors": ["The checks against measurements give mean differences, for r²SCAN+rVV10 unless another method is named. Our marks were set beforehand. A value's is in brackets, and changes between compositions or stresses have to be within 50% of their size, with 80% going the right way.", "The polarisation, against the remanent one of AlScN, AlBN, AlYN, AlGdN, GaScN and ZnMgO films: 7% off on 15 values (mark 10%); the changes are 37% off; 6 of 6 go the right way. This met our marks.", "The steepest slope of a uniform reversal's energy against its polarisation, in stress-free cells, against alloy films' coercive fields: 4.0 times as large on 9 values (mark 50%). This missed our marks. In clamped AlScN it's 6 times. Films switch by nuclei and moving walls.", "That slope's relative changes, against those of coercive fields: the changes are 39% off; 12 of 14 go the right way. This met our marks.", "Barriers have no measured values. Other dopants weren't checked, nor the effects of vacancies.", "VASP's r²SCAN+rVV10 differs by 1% on 6 barriers (of 228 meV per formula unit on average).", "In undoped crystals, on 24 barriers (of 409 meV per formula unit on average), the differences from the RPA are 3% for r²SCAN+rVV10, 4% for r²SCAN, 8% for PBEsol, 4% for LDA and 2% for HSE06.", "The free path is searched twice, the second time harder, and the lower sound one is kept. ", "Our DFT code warns that the Berry phases' mesh is coarse, but 2×2×4 k-points changed 7 polarisations by 0.2% at most.", "Another quasi-random arrangement of the dopants changed 12 uniform barriers by 4% on average, and 19 meV per formula unit at most."], "starting_state": {"r²SCAN+rVV10": {"a_A": 3.155, "c_A": 5.143, "c_over_a": 1.63, "mean_u": 0.3765, "least_and_most_buckling_of_a_column_A": [0.54, 0.74], "volume_per_cation_site_A3": 22.18, "by_element": {"Ga": {"coordination": 3.9, "bond_A": 1.937, "bader_charge_e": 1.67}, "Si": {"coordination": 3.9, "bond_A": 1.776, "bader_charge_e": 3.14}, "Zn": {"coordination": 3.9, "bond_A": 2.007, "bader_charge_e": 1.12}, "N": {"coordination": 3.8, "bond_A": 1.911, "bader_charge_e": -1.78}}}, "gap_eV": {"r²SCAN+rVV10": 1.69, "HSE06": 2.64}}, "uniform_reversal": {"by the layered hexagonal structure": {"motion": "Each buckled layer flattens, and buckles the other way.", "barrier_meV_per_formula_unit": {"r²SCAN+rVV10": 464.6, "r²SCAN": 471.0, "PBEsol": 433.0, "LDA": 449.3, "HSE06": 465.3}, "polarisation_uC_per_cm2": {"r²SCAN+rVV10": 136.4, "r²SCAN": 135.7, "PBEsol": 136.1, "LDA": 138.9}, "steepest_slope_as_a_field_there_and_back_MV_per_cm": {"r²SCAN+rVV10": [42.9, 42.8], "r²SCAN": [42.3, 42.0], "PBEsol": [40.3, 40.7], "LDA": [42.1, 42.4]}, "reversed_state's_energy_meV_per_formula_unit": {"r²SCAN+rVV10": 1.1, "r²SCAN": 1.1, "PBEsol": 1.0, "LDA": 1.1}, "r²SCAN+rVV10": {"anions'_mean_travel_against_the_cations_A": 1.27, "effective_charge_of_an_anion_over_that_travel_e": -2.97, "images": {"charge_switched_uC_per_cm2": [0.0, 6.2, 16.9, 34.9, 62.0, 97.0, 136.9, 174.8, 208.8, 236.2, 255.0, 266.3, 272.9], "energy_meV_per_formula_unit": [0.0, 23.5, 86.9, 185.7, 310.2, 420.9, 465.3, 425.2, 321.0, 195.9, 92.9, 26.0, 1.1], "largest_force_left_eV_per_A": 0.07}}, "top": {"r²SCAN+rVV10": {"a_A": 3.285, "c_A": 4.637, "c_over_a": 1.411, "mean_u": 0.5003, "least_and_most_buckling_of_a_column_A": [-0.01, 0.01], "volume_per_cation_site_A3": 21.67, "by_element": {"Ga": {"coordination": 3.6, "bond_A": 1.94, "bader_charge_e": 1.7}, "Si": {"coordination": 4.0, "bond_A": 1.817, "bader_charge_e": 3.12}, "Zn": {"coordination": 3.6, "bond_A": 2.002, "bader_charge_e": 1.15}, "N": {"coordination": 3.5, "bond_A": 1.919, "bader_charge_e": -1.81}}}, "gap_eV": {"r²SCAN+rVV10": 1.44, "HSE06": 2.39}}}}, "lowest_free_path_found": {"search": "PET-MAD relaxed 10 paths, towards 1 reversed state. The one that was kept, by its r²SCAN+rVV10 top, began as the route by the layered hexagonal structure, taken by single columns. It has 19 high summits in PET-MAD, of which r²SCAN+rVV10 refined 1.", "barrier_meV_per_formula_unit": {"r²SCAN+rVV10": 103.4, "r²SCAN": 97.3, "PBEsol": 97.3, "LDA": 104.7, "HSE06": 93.5}, "r²SCAN+rVV10": {"barrier_eV_per_cell": 4.96, "barrier_over_the_lowest_uniform_one": 0.22, "columns_at_the_top": {"under a fifth of the way": 16, "on their way": 1, "over four fifths of the way": 7}}, "top": {"r²SCAN+rVV10": {"a_A": 3.17, "c_A": 5.221, "c_over_a": 1.647, "mean_u": 0.4539, "least_and_most_buckling_of_a_column_A": [-0.72, 0.77], "volume_per_cation_site_A3": 22.72, "by_element": {"Ga": {"coordination": 3.8, "bond_A": 1.934, "bader_charge_e": 1.67}, "Si": {"coordination": 4.0, "bond_A": 1.772, "bader_charge_e": 3.15}, "Zn": {"coordination": 3.8, "bond_A": 2.006, "bader_charge_e": 1.13}, "N": {"coordination": 3.7, "bond_A": 1.907, "bader_charge_e": -1.79}}}, "gap_eV": {"r²SCAN+rVV10": 1.66, "HSE06": 2.62}}}, "changes": {"from": "GaN, stress-free", "the barrier to uniform reversal by the layered hexagonal structure, in meV per formula unit": {"r²SCAN+rVV10": -25.6, "r²SCAN": -24.4, "PBEsol": -35.1, "LDA": -37.7, "HSE06": -24.4, "methods_agree_on_the_sign": "yes"}, "the barrier on the lowest free path found, in meV per formula unit": {"r²SCAN+rVV10": -22.8, "r²SCAN": -22.7, "PBEsol": -21.2, "LDA": -21.9, "HSE06": -22.9, "methods_agree_on_the_sign": "yes"}, "the polarisation that reverses by the layered hexagonal structure, in μC/cm²": {"r²SCAN+rVV10": 2.2, "r²SCAN": 2.2, "PBEsol": 2.4, "LDA": 2.3, "methods_agree_on_the_sign": "yes"}}, "r²SCAN+rVV10_structure_at_the_top_by_the_layered_hexagonal_structure": {"cell_A": [[9.856, 0.0, 0.0], [0.0, 11.38, 0.0], [0.0, 0.0, 9.273]], "fractional_positions": {"Ga": "0.0042 0.9951 0.9747; 0.1725 0.2485 0.9627; 0.0016 0.1686 0.2191; 0.1686 0.4174 0.2131; 0.0005 0.9966 0.4658; 0.1703 0.2511 0.4717; 0.0004 0.1654 0.7189; 0.1630 0.4149 0.7186; 0.0016 0.5020 0.9706; 0.9999 0.6652 0.2221; 0.1726 0.9147 0.2224; 0.0018 0.4998 0.4657; 0.1693 0.7470 0.4777; 0.9982 0.6678 0.7184; 0.1683 0.9161 0.7211; 0.3362 0.1679 0.2190; 0.4973 0.4208 0.2164; 0.4953 0.2560 0.4821; 0.3342 0.5009 0.9389; 0.4995 0.7476 0.9664; 0.4986 0.9183 0.2140; 0.4992 0.7468 0.4713; 0.5013 0.9178 0.7265; 0.8337 0.2501 0.9708; 0.6636 0.1727 0.2148; 0.6630 0.0004 0.4660; 0.8317 0.2485 0.4682; 0.6643 0.1664 0.7270; 0.8350 0.4154 0.7174; 0.6660 0.4966 0.9602; 0.8339 0.7509 0.9757; 0.8287 0.9198 0.2120; 0.6641 0.4997 0.4751; 0.8315 0.7534 0.4639; 0.6712 0.6687 0.7191; 0.8320 0.9200 0.7280", "Si": "0.1662 0.7486 0.9706; 0.4976 0.2535 0.9613; 0.3349 0.6585 0.2135; 0.3309 0.5021 0.4869; 0.8326 0.4183 0.2199; 0.6646 0.6596 0.2177", "Zn": "0.3350 0.0008 0.9687; 0.3364 0.0003 0.4721; 0.3343 0.1611 0.7164; 0.5014 0.4157 0.7174; 0.3340 0.6726 0.7219; 0.6630 0.0044 0.9730", "N": "0.0005 0.9983 0.2191; 0.1659 0.2540 0.2202; 0.9996 0.1669 0.4640; 0.1768 0.4256 0.4663; 0.0012 0.0000 0.7217; 0.1620 0.2515 0.7145; 0.0021 0.1653 0.9742; 0.1683 0.4195 0.9638; 0.9905 0.4942 0.2207; 0.1801 0.7389 0.2000; 0.0004 0.6672 0.4604; 0.1631 0.9080 0.4664; 0.9966 0.5014 0.7160; 0.1610 0.7486 0.7494; 0.0095 0.6697 0.9822; 0.1619 0.8991 0.9789; 0.3319 0.0014 0.2162; 0.5018 0.2575 0.1926; 0.3368 0.1742 0.4545; 0.4868 0.4265 0.4570; 0.3343 0.9916 0.7247; 0.5024 0.2500 0.7519; 0.3441 0.1794 0.9822; 0.4971 0.4150 0.9764; 0.3301 0.5076 0.2296; 0.4980 0.7231 0.2174; 0.3306 0.6554 0.4469; 0.5033 0.9072 0.4505; 0.3278 0.5014 0.6949; 0.5085 0.7491 0.7207; 0.3234 0.6655 0.9889; 0.5036 0.9074 0.9895; 0.6680 0.0073 0.2353; 0.8329 0.2633 0.2171; 0.6608 0.1749 0.4711; 0.8326 0.4171 0.4434; 0.6660 0.0011 0.7036; 0.8337 0.2520 0.7221; 0.6579 0.1799 0.9713; 0.8349 0.4195 0.9942; 0.6780 0.5020 0.2209; 0.8202 0.7439 0.2159; 0.6675 0.6641 0.4393; 0.8334 0.9164 0.4690; 0.6746 0.5040 0.7148; 0.8338 0.7503 0.7235; 0.6671 0.6609 0.9978; 0.8352 0.9159 0.9710"}}, "run_times": ["one route's r²SCAN+rVV10 relaxations and elastic bands in our DFT code, with starts and steps from PET-MAD (96 atoms): 806 s on 8 vCPUs (AMD EPYC).", "a search for paths with PET-MAD, and its r²SCAN+rVV10 saddles in our DFT code, 2 runs (96 atoms): 5,631 to 7,764 s each on 8 vCPUs (Intel Xeon).", "r²SCAN+rVV10 single points in our DFT code, with a search for lower electronic states and Bader charges (96 atoms): 718 s on 8 vCPUs (Intel Xeon).", "the phases, bands and saddle relaxed again in r²SCAN, in our DFT code, with steps from PET-MAD (96 atoms): 669 s on 8 vCPUs (Intel Xeon).", "r²SCAN single points in our DFT code, with a search for lower electronic states (96 atoms): 168 s on 8 vCPUs (Intel Xeon).", "the phases, bands and saddle relaxed again in PBEsol, in our DFT code, with steps from PET-MAD (96 atoms): 669 s on 8 vCPUs (Intel Xeon).", "PBEsol single points in our DFT code, with a search for lower electronic states (96 atoms): 265 s on 8 vCPUs (Intel Xeon).", "the phases, bands and saddle relaxed again in LDA, in our DFT code, with steps from PET-MAD (96 atoms): 1,503 s on 8 vCPUs (Intel Xeon).", "LDA single points in our DFT code, with a search for lower electronic states (96 atoms): 225 s on 8 vCPUs (Intel Xeon).", "HSE06 single points in our DFT code, with a search for lower electronic states (96 atoms): 1,544 s on 16 vCPUs (AMD EPYC).", "r²SCAN+rVV10 single points in our DFT code, with a search for lower electronic states and Berry phases (96 atoms): 106 s on 16 vCPUs (AMD EPYC).", "r²SCAN single points in our DFT code, with a search for lower electronic states and Berry phases (96 atoms): 235 s on 8 vCPUs (Intel Xeon).", "PBEsol single points in our DFT code, with a search for lower electronic states and Berry phases (96 atoms): 218 s on 8 vCPUs (Intel Xeon).", "LDA single points in our DFT code, with a search for lower electronic states and Berry phases (96 atoms): 569 s on 8 vCPUs (Intel Xeon)."]}